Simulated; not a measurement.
{"formula": "KYbMo2O8", "space_group": "Pbcn", "property": "Bader charges", "method": {"name": "r²SCAN, with Bader's analysis of the density", "program": "our DFT code", "known_error": "In our tests on over 100 crystals, our DFT code's and VASP's mean charges of an element differed by 0.01 e in the median, and by about 0.3 e at most, in perchlorates, where our DFT code's match a calculation with all the electrons."}, "notes": ["Sites are numbered by element in the order of the structure's list, and are given only where an element's atoms differ by 0.05 e or more.", "A Bader charge is not an oxidation state: in a salt it's usually smaller, and in an alloy it also counts how the atoms share the space.", "Our own script averages the atoms' charges, and gives any maximum of the density on a bond between two like atoms of a non-metal or metalloid to those atoms.", "The values leave out spin–orbit coupling.", "The remaining notes are on the crystal's structure and ground state.", "r²SCAN binds trivalent Yb too weakly, by about 0.6 eV for each Yb atom beyond its usual error, and divalent YbCl₂ by 0.4, in our tests against measurement. It also puts Yb's filled 4f levels too high, which narrows the gap of a compound of divalent Yb or closes it.", "Beside the open 4f shell of trivalent Ce, Eu or Yb, the gap in r²SCAN usually opens at the 4f levels, and was 4 to 8 times too narrow in our tests on five oxides.", "r²SCAN can choose the wrong magnetic order, or give one to a crystal that really has none."], "caution": "The crystal's structure or ground state is in some doubt; see the notes after the results.", "structure": {"cell": {"a": 5.04, "b": 18.501, "c": 7.825}, "sites": [["K", "4c", 0, 0.2256, 0.25], ["Yb", "4c", 0, 0.996, 0.25], ["Mo", "8d", 0.0219, 0.4006, 0.5105], ["O", "8d", 0.1054, 0.3143, 0.9839], ["O", "8d", 0.2353, 0.4033, 0.3313], ["O", "8d", 0.2428, 0.4077, 0.6887], ["O", "8d", 0.2491, 0.0331, 0.5041]], "relaxed_in": "r²SCAN", "starting_structure": "a measured one from the Crystallography Open Database"}, "values": {"mean_charges_e": {"K": 0.9, "Yb": 2.26, "Mo": 2.75, "O": -1.08}, "charges_of_unlike_sites_e": {"O1": -0.96, "O2": -1.06, "O3": -1.11, "O4": -1.2}, "mean_basin_volumes_Å3": {"K": 20.6, "Yb": 11.8, "Mo": 9.9, "O": 15.5}}, "ground_state": {"method": "r²SCAN", "program": "our DFT code", "energy_above_hull_meV_per_atom": 0, "magnetic_order": "ferromagnetic", "kind_of_order_is_decided_in_this_method": false}, "notes_on_the_results": {"notes": ["The basins leave out 3% of the cell, where the density is under 0.001 electrons per bohr³.", "The remaining notes are on the crystal's structure and ground state.", "The magnetic order is undecided, since the lowest states are too close to rank with confidence.", "The gap depends on the order: in r²SCAN and on the same k-points, another state, with opposed spins and no net moment, has a gap that is 0.13 eV wider."]}, "run_times": {"this_property": ["Our DFT code, r²SCAN single point with Bader charges (48 atoms, 48 k-points, spin-polarised): 4.3 min on 16 vCPUs (AMD EPYC)."]}}